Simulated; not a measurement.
{"formula": "Sr(IO3)2", "space_group": "P-1", "property": "Bader charges", "method": {"name": "r²SCAN, with Bader's analysis of the density", "program": "our DFT code", "known_error": "In our tests on over 100 crystals, our DFT code's and VASP's mean charges of an element differed by 0.01 e in the median, and by about 0.3 e at most, in perchlorates, where our DFT code's match a calculation with all the electrons."}, "notes": ["A Bader charge is not an oxidation state: in a salt it's usually smaller, and in an alloy it also counts how the atoms share the space.", "Our own script averages the atoms' charges, and gives any maximum of the density on a bond between two like atoms of a non-metal or metalloid to those atoms.", "The values leave out spin–orbit coupling.", "The remaining notes are on the crystal's structure and ground state.", "The gap in r²SCAN is typically 20 to 30% too narrow, by our tests."], "values": {"mean_charges_e": {"Sr": 1.71, "I": 2.67, "O": -1.18}, "mean_basin_volumes_Å3": {"Sr": 16.7, "I": 17.1, "O": 15.7}}, "structure": {"cell": {"a": 7.048, "b": 7.079, "c": 13.125, "alpha": 83.95, "beta": 84.55, "gamma": 63.27}, "sites": [["Sr", "2i", 0.0132, 0.1344, 0.1351], ["Sr", "2i", 0.0489, 0.6861, 0.3731], ["I", "2i", 0.3138, 0.4868, 0.1151], ["I", "2i", 0.3129, 0.1694, 0.8644], ["I", "2i", 0.3328, 0.6104, 0.6169], ["I", "2i", 0.3372, 0.045, 0.3778], ["O", "2i", 0.0646, 0.4684, 0.1425], ["O", "2i", 0.0947, 0.0554, 0.3326], ["O", "2i", 0.1495, 0.5331, 0.5665], ["O", "2i", 0.1786, 0.0511, 0.9539], ["O", "2i", 0.236, 0.1099, 0.7485], ["O", "2i", 0.2364, 0.7293, 0.1772], ["O", "2i", 0.2615, 0.06, 0.5136], ["O", "2i", 0.2812, 0.5708, 0.9798], ["O", "2i", 0.2945, 0.5699, 0.7537], ["O", "2i", 0.3129, 0.3099, 0.3419], ["O", "2i", 0.4196, 0.0469, 0.1367], ["O", "2i", 0.4238, 0.6332, 0.4058]], "relaxed_in": "r²SCAN", "starting_structure": "a measured one from the Crystallography Open Database"}, "ground_state": {"method": "r²SCAN", "program": "our DFT code", "energy_above_hull_meV_per_atom": 0, "magnetic_order": "none"}, "run_times": {"this_property": ["Our DFT code, r²SCAN single point with Bader charges (36 atoms, 80 k-points): 37 s on 16 vCPUs (AMD EPYC)."]}}